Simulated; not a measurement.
{"formula": "Ba2NiPd3Sb4", "space_group": "P-4m2", "property": "plasma frequency and Fermi velocity", "method": {"name": "r²SCAN", "program": "The DFT code and BoltzTraP2 26.3.1", "known_error": "In our tests on 28 metals, its plasma frequencies missed the measured ones by 13% in the median and were mostly too high, most of all in the magnets Fe and FeSn, at 1.7 and 2.6 times the measured."}, "notes": ["BoltzTraP2 interpolated the bands from 3654 irreducible k-points. The sums over the Fermi surface are at 300 K, without spin–orbit coupling. The plasma frequency is Drude's, unscreened. All electrons are taken to have one mean free path λ, which isn't calculated. Correlations that make electrons heavier are left out."], "structure": {"cell": {"a": 4.725, "c": 10.774}, "sites": [["Ba", "2g", 0, 0.5, 0.2426], ["Ni", "1a", 0, 0, 0], ["Pd", "1b", 0.5, 0.5, 0], ["Pd", "2g", 0, 0.5, 0.6264], ["Sb", "1c", 0.5, 0.5, 0.5], ["Sb", "1d", 0, 0, 0.5], ["Sb", "2g", 0, 0.5, 0.8832]], "relaxed_in": "r²SCAN", "starting_structure": "a calculated one from the Alexandria database"}, "values": {"plasma_frequency_eV": 3.76, "rms_fermi_velocity_1e5_m_per_s": 4.69, "resistivity_times_mean_free_path_1e-16_ohm_m2": 18.1, "lowest_plasma_frequency_eV": 1.53, "highest_plasma_frequency_eV": 4.47, "resistivity_times_mean_free_path_along_best_axis_1e-16_ohm_m2": 13.1, "resistivity_times_mean_free_path_along_worst_axis_1e-16_ohm_m2": 76.6}, "ground_state": {"method": "r²SCAN", "program": "dft", "energy_above_hull_meV_per_atom": 25, "magnetic_order": "none"}, "notes_on_the_results": {"notes": ["The plasma frequency is 4.47 eV in the ab plane and 1.53 along c, with a root mean square of 3.76. On their own k-mesh, these sums have 0.59 states per eV and atom at the Fermi level.", "The resistivity times λ is 13.1 × 10⁻¹⁶ Ω m² in the ab plane and 76.6 along c, with a harmonic mean of 18.1."]}, "run_times": {"this_property": ["r²SCAN single point with band energies (10 atoms, 196 k-points, bands at 40 k-points): 39 s on 4 vCPUs (AMD EPYC).", "r²SCAN single point with band energies, 13 runs (10 atoms, 196 k-points): from 15 s (bands at 98 k-points) to 58 s (bands at 1,218 k-points) on 16 vCPUs (AMD EPYC), summing to 8.6 min.", "BoltzTraP2, band interpolation and Boltzmann transport, 5 runs (10 atoms, 5 bands): from 3 s (98 irreducible k-points) to 13 s (1,365 irreducible k-points) on 4 vCPUs (AMD EPYC), summing to 28 s.", "BoltzTraP2, band interpolation and Boltzmann transport (10 atoms, 5 bands, 3,654 irreducible k-points): 67 s on 32 vCPUs (AMD EPYC).", "Together these used 3.0 vCPU-hours."]}}